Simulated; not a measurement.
{"material": "amorphous SiO₂/largely crystalline HfO₂ with an oxide layer of 50% Ba and 50% P", "family": "dipole layers between amorphous silica and largely crystalline hafnia", "design": {"dopant": "P", "codopant": "Ba", "share": 50}, "added_cations_1e14_per_cm2": {"Ba": 3.63, "P": 3.63}, "method": "Learned potentials made this structure. NEP89 quenched the two films, and PET-MAD relaxed them, and then, with every mass set to 25 u, melted the middle of the stack at 5000 K, held it at 3200 K for 4.5 ps, cooled it to 1400 K in 9 ps and then to 100 K, and relaxed it. r²SCAN at 500 eV (PAW, Γ point, dipole correction) then relaxed it for up to 12 steps, towards 0.12 eV/Å. Atoms tagged 0 stayed where the potentials put them, and those tagged 2 moved as one body. The undoped stacks' and crystalline oxides' values were calculated beforehand in the DFT code, with the same PAW files. A threshold shift is the vacuum step of a blank, which is the same stack with a layer of HfO₂, less this stack's. In trials with P alone, no chain of bonds joined the silica to the hafnia in 3 of 16 cells. The shift of such a cell is that of two separate faces with the oxide between them, and not of a bonded gate stack.", "check_against_measurements": "This method missed its check: for six elements, differences between mean shifts were 0.32 V off, where 0.25 was allowed and predicting no change gives 0.44. That supports a large change's direction, and not its size. The other quantities are unchecked. No measured shift was compared for Ba. No measured shift was compared for P.", "limits": "There is no silicon channel, gate metal or fixed charge, and the layer was put at the interface by hand. The potentials have no explicit long-range electrostatics. PET-MAD's energies favour large dipoles more than r²SCAN's do, so it probably exaggerates differences between layers. The slab's free faces can set its gap. The melt's height is fixed by an assumed volume for each oxide, which the added thickness mostly repeats.", "note": "This is one small glass. Its step scatters from glass to glass by 0.6 to 1.2 V, depending on the layer, so only the mean of many is a prediction. A state's shares are as the DFT code divides it among the atoms, and another division would give other shares.", "zero_of_the_shifts": "The blank only adds HfO₂ to HfO₂, which should shift nothing, yet its vacuum step lies 0.26 ± 0.05 V from that of the stack with no layer, for an unknown cause. So the zero of these shifts is unsure by about that much, and those from the blank were mostly more negative than the measured ones.", "threshold_shift_of_all_cells_V": {"mean": -0.84, "standard_error": 0.082, "cells": 128, "mean_from_the_stack_with_no_layer": -0.575}, "r2SCAN": {"vacuum_step_hafnia_less_silica_eV": -1.316, "slab_gap_eV": 3.929, "highest_filled_state_shares": {"Si": 0.04, "O": 0.89, "Hf": 0.0, "P": 0.0, "Ba": 0.06}, "lowest_empty_state_shares": {"Si": 0.0, "O": 0.39, "Hf": 0.61, "P": 0.0, "Ba": 0.0}, "threshold_shift_V": -0.462, "largest_force_left_eV_per_angstrom": 0.088, "dopants": {"Ba": {"effective_coordination_number": 5.56, "oxygen_bond_angstrom": 2.701, "share_of_its_oxygens_on_Si": 0.21, "share_of_its_oxygens_on_Hf": 0.58}, "P": {"effective_coordination_number": 3.93, "oxygen_bond_angstrom": 1.539, "share_of_its_oxygens_on_Si": 0.25, "share_of_its_oxygens_on_Hf": 0.5}}, "Si_O_Si_bridges": 45, "oxygens_on_one_Si": 6, "O_O_bonds": 0}, "structure_from_the_learned_potentials": {"cell_angstrom": [10.5, 10.5, 30.0], "elements": "Si O O Si O O O O O O O O O O Si O O O O Si O Si O Si O O O Si O O Si O Si Si O O O O O Si O O Si Si Si Si Si O O O O O O Si Si O O O Si Si Si Si O O O O O O Si Si O O O O O Hf O O Hf Hf O O O Hf Hf O Hf O Hf O O Hf O O O O O O O O O O Hf Hf O Hf O Hf Hf Hf O O Hf O O O O O O O O Hf O O O O O O Hf O O Hf O Hf Hf O Hf O Hf Hf Hf O O O O O P O O P O O Ba O Ba O O O O O O O Ba P P Ba", "tags": "0110000011001011011111110101001001100110111010111110011011000011000001101222211212122212221112222212212111211111211122111211212112221111222121221111111111111111111111", "positions_angstrom": [[5.218, 5.362, 7.964], [1.025, 6.068, 11.294], [8.056, 3.757, 9.16], [4.324, 3.213, 6.076], [1.137, 1.319, 5.891], [6.629, 0.207, 6.094], [0.399, 10.289, 8.046], [4.559, 6.758, 7.406], [2.064, 5.51, 8.967], [8.529, 1.712, 12.772], [2.836, 3.386, 5.434], [2.194, 7.564, 6.621], [1.087, 8.114, 9.681], [7.838, 1.337, 8.211], [1.635, 3.898, 9.09], [9.195, 6.097, 9.943], [4.456, 1.588, 6.204], [9.122, 9.159, 9.825], [5.729, 6.978, 11.973], [9.801, 1.305, 11.803], [5.392, 5.671, 9.565], [4.599, 9.627, 9.359], [4.179, 10.401, 10.703], [6.965, 1.969, 12.404], [0.028, 6.51, 5.473], [7.5, 9.018, 11.917], [10.154, 7.907, 7.626], [9.876, 6.105, 11.449], [5.563, 3.87, 5.2], [4.366, 4.037, 7.498], [2.114, 2.858, 11.949], [4.326, 9.26, 6.253], [7.028, 4.199, 5.901], [9.292, 4.781, 9.025], [9.663, 7.625, 11.994], [3.38, 8.829, 8.618], [7.637, 2.713, 6.11], [5.554, 8.369, 9.792], [9.969, 10.215, 12.012], [1.472, 2.885, 6.17], [3.399, 7.004, 10.711], [10.037, 10.486, 17.842], [6.689, 7.982, 12.861], [0.607, 7.782, 6.303], [1.884, 6.732, 10.099], [0.201, 0.11, 6.424], [9.067, 8.995, 11.454], [9.304, 4.942, 12.31], [5.806, 0.861, 12.619], [3.337, 1.828, 12.26], [5.79, 8.807, 13.938], [1.792, 2.91, 7.762], [9.182, 0.542, 6.113], [5.02, 6.984, 10.477], [8.014, 2.203, 9.581], [9.522, 5.233, 7.523], [6.884, 2.21, 10.788], [2.355, 3.223, 10.369], [10.381, 8.952, 8.859], [7.81, 1.194, 6.609], [5.103, 0.162, 6.646], [3.623, 8.076, 7.192], [0.071, 3.902, 9.461], [9.35, 1.613, 10.283], [5.194, 0.178, 8.253], [0.514, 9.245, 5.589], [6.644, 5.122, 7.196], [0.252, 3.848, 5.697], [9.777, 5.136, 5.935], [4.274, 0.553, 12.18], [2.157, 4.027, 13.005], [8.309, 4.967, 5.214], [7.21, 9.099, 21.178], [5.419, 8.416, 22.976], [5.42, 5.697, 22.791], [1.923, 6.951, 24.373], [1.922, 5.698, 22.791], [7.45, 4.552, 15.39], [9.232, 7.784, 20.835], [5.417, 1.696, 24.365], [6.725, 5.056, 18.311], [3.668, 0.403, 24.729], [1.589, 0.707, 16.891], [7.168, 9.534, 23.262], [0.17, 4.289, 23.279], [1.917, 3.171, 22.983], [0.153, 2.007, 17.984], [7.166, 2.843, 24.799], [8.916, 1.696, 24.367], [8.919, 3.174, 22.986], [1.817, 6.361, 18.813], [1.849, 3.177, 20.426], [7.301, 1.461, 20.849], [7.168, 8.098, 24.795], [1.913, 0.447, 22.778], [8.923, 5.702, 22.798], [8.916, 0.449, 22.778], [1.921, 8.418, 22.975], [0.106, 9.471, 21.185], [0.167, 2.842, 24.8], [5.418, 0.445, 22.777], [0.932, 8.627, 16.73], [3.669, 4.286, 23.272], [1.805, 10.435, 20.671], [1.745, 3.138, 18.437], [5.92, 5.146, 20.206], [3.671, 8.099, 24.794], [2.39, 6.524, 20.651], [8.185, 3.916, 17.268], [0.612, 6.6, 17.188], [7.481, 6.616, 20.275], [5.217, 3.267, 19.719], [5.42, 6.95, 24.374], [4.575, 6.822, 20.28], [3.506, 9.289, 21.094], [5.245, 0.156, 19.418], [7.166, 0.401, 24.734], [3.672, 5.654, 24.746], [1.588, 5.568, 15.969], [0.422, 1.536, 20.119], [6.305, 8.33, 18.441], [3.67, 9.534, 23.258], [7.386, 4.101, 21.185], [3.104, 1.618, 20.698], [7.17, 5.655, 24.752], [0.112, 3.883, 21.187], [8.92, 8.42, 22.984], [9.322, 5.509, 17.558], [7.721, 6.923, 18.236], [5.42, 3.17, 22.98], [0.177, 5.655, 24.755], [1.916, 1.696, 24.366], [4.855, 10.456, 15.569], [5.344, 1.574, 20.735], [5.525, 8.726, 20.207], [7.613, 7.519, 16.27], [0.171, 9.536, 23.26], [0.164, 0.401, 24.735], [8.922, 6.953, 24.38], [8.847, 2.601, 20.876], [7.169, 4.288, 23.277], [3.626, 8.254, 15.082], [3.667, 2.844, 24.795], [0.174, 8.099, 24.794], [9.714, 2.84, 16.47], [7.68, 7.101, 13.812], [0.956, 9.914, 17.514], [0.662, 2.069, 12.19], [9.331, 7.914, 18.848], [4.45, 9.381, 14.578], [8.708, 9.184, 14.842], [0.429, 6.875, 21.01], [7.342, 10.205, 16.832], [3.172, 4.635, 20.973], [3.446, 5.817, 14.208], [6.752, 2.392, 16.164], [4.944, 3.878, 15.296], [3.724, 10.004, 13.314], [9.791, 6.856, 15.224], [1.779, 9.679, 18.807], [6.567, 3.09, 13.564], [8.868, 2.79, 18.863], [3.986, 2.026, 17.191], [8.545, 7.7, 15.027], [6.385, 3.475, 15.081], [10.377, 4.222, 14.322]]}, "structure_after_r2SCAN": {"cell_angstrom": [10.5, 10.5, 30.0], "elements": "Si O O Si O O O O O O O O O O Si O O O O Si O Si O Si O O O Si O O Si O Si Si O O O O O Si O O Si Si Si Si Si O O O O O O Si Si O O O Si Si Si Si O O O O O O Si Si O O O O O Hf O O Hf Hf O O O Hf Hf O Hf O Hf O O Hf O O O O O O O O O O Hf Hf O Hf O Hf Hf Hf O O Hf O O O O O O O O Hf O O O O O O Hf O O Hf O Hf Hf O Hf O Hf Hf Hf O O O O O P O O P O O Ba O Ba O O O O O O O Ba P P Ba", "tags": "0110000011001011011111110101001001100110111010111110011011000011000001101222211212122212221112222212212111211111211122111211212112221111222121221111111111111111111111", "positions_angstrom": [[5.218, 5.362, 7.964], [1.022, 6.037, 11.295], [8.036, 3.753, 9.179], [4.324, 3.213, 6.076], [1.137, 1.319, 5.891], [6.629, 0.207, 6.094], [0.399, 10.289, 8.046], [4.559, 6.758, 7.406], [2.037, 5.469, 8.974], [8.427, 1.652, 12.742], [2.836, 3.386, 5.434], [2.194, 7.564, 6.621], [1.079, 8.102, 9.675], [7.838, 1.337, 8.211], [1.616, 3.859, 9.104], [9.214, 6.083, 9.926], [4.456, 1.588, 6.204], [9.12, 9.12, 9.833], [5.637, 6.928, 11.948], [9.72, 1.228, 11.796], [5.375, 5.655, 9.56], [4.595, 9.621, 9.342], [4.097, 10.408, 10.64], [6.865, 1.873, 12.324], [0.028, 6.51, 5.473], [7.46, 8.909, 11.904], [10.154, 7.907, 7.626], [9.876, 6.047, 11.441], [5.563, 3.87, 5.2], [4.366, 4.037, 7.498], [2.052, 2.748, 11.937], [4.326, 9.26, 6.253], [7.028, 4.199, 5.901], [9.287, 4.758, 9.021], [9.65, 7.559, 12.006], [3.38, 8.829, 8.618], [7.637, 2.713, 6.11], [5.539, 8.362, 9.793], [9.884, 10.15, 12.046], [1.472, 2.885, 6.17], [3.365, 7.0, 10.663], [9.856, 9.95, 17.601], [6.632, 7.874, 12.833], [0.607, 7.782, 6.303], [1.854, 6.708, 10.086], [0.201, 0.11, 6.424], [9.03, 8.912, 11.459], [9.295, 4.841, 12.231], [5.758, 0.716, 12.555], [3.261, 1.717, 12.315], [5.779, 8.7, 13.956], [1.792, 2.91, 7.762], [9.182, 0.542, 6.113], [4.976, 6.972, 10.449], [7.982, 2.192, 9.572], [9.522, 5.233, 7.523], [6.806, 2.139, 10.723], [2.323, 3.135, 10.369], [10.381, 8.952, 8.859], [7.81, 1.194, 6.609], [5.103, 0.162, 6.646], [3.623, 8.076, 7.192], [0.048, 3.852, 9.451], [9.293, 1.566, 10.283], [5.194, 0.178, 8.253], [0.514, 9.245, 5.589], [6.644, 5.122, 7.196], [0.252, 3.848, 5.697], [9.777, 5.136, 5.935], [4.208, 0.455, 12.145], [2.043, 3.914, 12.989], [8.309, 4.967, 5.214], [6.916, 8.511, 20.979], [5.135, 7.798, 22.772], [5.136, 5.079, 22.587], [1.639, 6.333, 24.169], [1.638, 5.08, 22.587], [7.3, 4.298, 15.291], [8.996, 7.18, 20.64], [5.133, 1.078, 24.16], [6.494, 4.528, 18.098], [3.384, -0.215, 24.525], [1.402, 0.24, 16.669], [6.884, 8.916, 23.057], [-0.114, 3.671, 23.075], [1.633, 2.553, 22.778], [-0.079, 1.466, 17.791], [6.882, 2.225, 24.595], [8.632, 1.078, 24.163], [8.635, 2.556, 22.782], [1.61, 5.935, 18.681], [1.583, 2.604, 20.277], [7.028, 0.873, 20.674], [6.884, 7.48, 24.591], [1.629, -0.17, 22.574], [8.639, 5.084, 22.593], [8.632, -0.169, 22.574], [1.637, 7.8, 22.771], [-0.152, 8.884, 20.979], [-0.117, 2.225, 24.596], [5.134, -0.173, 22.573], [0.818, 8.142, 16.505], [3.385, 3.668, 23.067], [1.536, 9.862, 20.46], [1.479, 2.62, 18.293], [5.697, 4.575, 19.984], [3.387, 7.482, 24.59], [2.172, 6.014, 20.51], [7.999, 3.399, 17.104], [0.375, 6.166, 17.081], [7.28, 6.024, 20.061], [4.959, 2.694, 19.474], [5.136, 6.332, 24.17], [4.366, 6.226, 20.072], [3.168, 8.601, 20.882], [4.95, -0.407, 19.29], [6.882, -0.217, 24.53], [3.388, 5.036, 24.542], [1.399, 5.123, 15.915], [0.164, 0.964, 19.929], [6.064, 7.791, 18.252], [3.386, 8.916, 23.053], [7.107, 3.498, 20.982], [2.845, 1.042, 20.556], [6.886, 5.037, 24.547], [-0.173, 3.288, 20.996], [8.636, 7.803, 22.779], [9.117, 5.004, 17.377], [7.491, 6.4, 18.029], [5.136, 2.552, 22.776], [-0.107, 5.037, 24.55], [1.632, 1.078, 24.162], [4.685, 10.316, 15.484], [5.072, 1.032, 20.562], [5.246, 8.16, 19.997], [7.466, 7.184, 16.13], [-0.113, 8.918, 23.055], [-0.12, -0.217, 24.53], [8.638, 6.335, 24.176], [8.585, 1.99, 20.677], [6.885, 3.67, 23.072], [3.559, 8.083, 14.979], [3.383, 2.226, 24.591], [-0.11, 7.481, 24.589], [9.523, 2.352, 16.29], [7.592, 6.88, 13.687], [0.798, 9.435, 17.271], [0.599, 1.96, 12.162], [9.134, 7.347, 18.651], [4.365, 9.222, 14.49], [8.671, 8.869, 14.809], [0.175, 6.281, 20.853], [7.108, 9.8, 16.711], [2.901, 4.067, 20.776], [3.26, 5.668, 14.229], [6.555, 2.108, 15.922], [4.774, 3.698, 15.194], [3.69, 9.802, 13.186], [9.649, 6.49, 15.129], [1.597, 9.212, 18.577], [6.357, 3.008, 13.4], [8.599, 2.197, 18.66], [3.76, 1.82, 17.019], [8.448, 7.39, 14.937], [6.2, 3.285, 14.941], [10.208, 3.925, 14.242]]}, "run_times": ["melt and quench of 2 cells with the learned potential PET-MAD, 64 runs (166 atoms): 2,567 to 7,205 s each on 4 vCPUs (AMD EPYC, Intel Xeon).", "r²SCAN relaxation, 128 runs (166 atoms): 124 to 1,775 s each on 16 vCPUs (AMD EPYC, Intel Xeon).", "HSE06 single point, 4 runs (166 atoms): 391 to 830 s each on 16 vCPUs (AMD EPYC)."]}